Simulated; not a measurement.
{"formula": "LaPt3Si", "space_group": "I4mm", "property": "plasma frequency and Fermi velocity", "method": {"name": "r²SCAN", "program": "The DFT code and BoltzTraP2 26.3.1", "known_error": "In our tests on 28 metals, its plasma frequencies missed the measured ones by 13% in the median and were mostly too high, most of all in the magnets Fe and FeSn, at 1.7 and 2.6 times the measured."}, "notes": ["BoltzTraP2 interpolated the bands from 525 irreducible k-points. The sums over the Fermi surface are at 300 K, without spin–orbit coupling. The plasma frequency is Drude's, unscreened. All electrons are taken to have one mean free path λ, which isn't calculated. Correlations that make electrons heavier are left out."], "values": {"plasma_frequency_eV": 3.59, "rms_fermi_velocity_1e5_m_per_s": 4.05, "resistivity_times_mean_free_path_1e-16_ohm_m2": 16.5, "lowest_plasma_frequency_eV": 3.26, "highest_plasma_frequency_eV": 4.16, "resistivity_times_mean_free_path_along_best_axis_1e-16_ohm_m2": 12.8, "resistivity_times_mean_free_path_along_worst_axis_1e-16_ohm_m2": 19.2}, "structure": {"cell": {"a": 4.119, "c": 10.981}, "sites": [["La", "2a", 0, 0, 0], ["Pt", "2a", 0, 0, 0.4215], ["Pt", "4b", 0, 0.5, 0.2456], ["Si", "2a", 0, 0, 0.633]], "relaxed_in": "r²SCAN", "starting_structure": "a calculated one from the Alexandria database"}, "ground_state": {"method": "r²SCAN", "program": "dft", "energy_above_hull_meV_per_atom": 15, "magnetic_order": "none"}, "notes_on_the_results": {"notes": ["The plasma frequency is 3.26 eV in the ab plane and 4.16 along c, with a root mean square of 3.59. On their own k-mesh, these sums have 0.56 states per eV and atom at the Fermi level.", "The resistivity times λ is 19.2 × 10⁻¹⁶ Ω m² in the ab plane and 12.8 along c, with a harmonic mean of 16.5.", "The remaining notes are on the crystal's structure and ground state.", "The crystal lies 15 meV per atom above another structure of this formula, one from the Materials Project in space group P4mm."]}, "run_times": {"this_property": ["r²SCAN single point with band energies, 4 runs (5 atoms, 512 k-points): from 15 s (bands at 89 k-points) to 30 s (bands at 320 k-points) on 4 vCPUs (AMD EPYC), summing to 86 s.", "r²SCAN single point with band energies (5 atoms, 512 k-points, bands at 525 k-points): 10 s on 16 vCPUs (AMD EPYC).", "BoltzTraP2, band interpolation and Boltzmann transport, 3 runs (5 atoms, 3 bands): from 5 s (89 irreducible k-points) to 7 s (525 irreducible k-points) on 4 vCPUs (AMD EPYC), summing to 18 s.", "Together these used 9.6 vCPU-minutes."]}}